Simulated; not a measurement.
{"formula": "Y4Zn2S", "space_group": "C2/m", "property": "altermagnetism and spin splitting", "method": {"name": "r²SCAN", "program": "dft", "known_error": "Its classing of a given order agreed with a second analysis for all 137 antiferromagnets in our tests, so it is as sure as the calculated order and structure."}, "caution": "The crystal's structure or ground state is in some doubt; see the notes after the results.", "structure": {"cell": {"a": 12.661, "b": 3.89, "c": 8.637, "beta": 125.46}, "sites": [["Y", "4i", 0.0883, 0, 0.376], ["Y", "4i", 0.326, 0, 0.9132], ["Zn", "4i", 0.3866, 0, 0.3275], ["S", "2a", 0, 0, 0]], "relaxed_in": "r²SCAN", "starting_structure": "a calculated one from the Alexandria database"}, "values": {"is_altermagnet": false, "largest_spin_moment_within_a_sphere_μB": 0.07}, "ground_state": {"method": "r²SCAN", "program": "dft", "energy_above_hull_meV_per_atom": 24, "magnetic_order": "antiferromagnetic"}, "notes_on_the_results": {"notes": ["In the calculated order, spins are opposed in all of the Y2–Y2 pairs at 3.62 Å and in all at 3.74 Å. An element's sites are numbered as they come in the structure. The real crystal's pattern can be another.", "It isn't an altermagnet, since an inversion takes one spin's atoms to the other's, which makes the two spins' bands the same at every k-point. None of the orders that were searched is one.", "The remaining notes are on the crystal's structure and ground state.", "DFT often gives a metal weak moments that the real one lacks, so this one's may not be real."]}}